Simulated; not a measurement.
{"formula": "AgZnGaTe3", "space_group": "Cm", "property": "point defect", "of": {"defect": "Sr on Ag's site"}, "method": {"name": "r²SCAN+rVV10 supercell at one k-point, searched from several starting structures in PBEsol, corrected for its size, and set against HSE06's band edges", "program": "VASP 6.6.1, with our DFT code for the band edges and the permittivity, and pydefect 0.10.1 for the correction", "known_error": "Twenty donors' levels were 0.15 eV from measured ones on average, but the seven deeper than 0.1 eV were 0.4 off and the worst 1.4; formation energies were 0.5 eV off for Schottky and Frenkel pairs, nearly all in halides, and a like calculation of neutral oxygen vacancies was 0.8 eV off."}, "notes": ["Charges from +1 to −1 were calculated, in a supercell of 48 atoms whose images lie 10.7 Å apart. There, at one mean-value k-point, away from Γ, VASP relaxed eleven defect structures with PBEsol, and then, with r²SCAN+rVV10, the best at each charge that the defect held. A relaxation stops, often at its first step in the second functional, once it is predicted to gain under 4 meV more in the first or 8 meV in the second, and that gain is counted. One that runs out of steps may have up to 50 meV left. The size correction (after Kumagai and Oba) uses a static permittivity of 10.5 to 11.2 by axis, from our DFT code's perturbation theory with r²SCAN. That functional gives this crystal a direct gap of only 0.53 eV, so the permittivity is a rough one, from a coarse k-mesh that avoids the points of high symmetry.", "Only the nearest neighbours are listed, so longer bonds may be left out.", "The remaining notes are on the crystal's structure and ground state.", "r²SCAN+rVV10 puts Cu's and Ag's filled d levels too high, so such a compound's gap is typically 0.6 to 1.1 eV too narrow, and can close.", "With spin–orbit coupling a gap in r²SCAN+rVV10 is usually too narrow, so it needn't be nearer the real one than the gap without."], "values": {"host_band_gap_eV": 0.98, "stable_charges": [1, 0], "transition_levels": [{"charges": "+1/0", "above_valence_band_eV": 0.96, "below_conduction_band_eV": 0.01, "kind": "shallow donor"}], "formation_energy_with_fermi_level_at_valence_band_top_eV": {"+1": 1.48, "0": 2.44, "-1": 3.77}, "formation_energy_with_fermi_level_in_mid_gap_eV": 1.96, "growth_for_these_energies": {"favours_the_defect": "most", "chemical_potentials_from_elements_at_0_K_eV": {"Sr": -3.73, "Ag": 0.0}, "in_equilibrium_with": ["the phases into which the crystal would decompose, in its place", "elemental Ag", "solid ZnTe from the Materials Project", "solid AgGaTe₂ from the Materials Project", "solid SrTe from the Materials Project", "solid ZnGa₂Te₄ from the Materials Project"]}}, "structure": {"cell": {"a": 14.475, "b": 4.325, "c": 6.264, "beta": 115.54}, "sites": [["Ag", "2a", 0, 0, 0], ["Zn", "2a", 0.3327, 0, 0.3272], ["Ga", "2a", 0.6645, 0, 0.6748], ["Te", "2a", 0.1719, 0, 0.4286], ["Te", "2a", 0.4971, 0, 0.7254], ["Te", "2a", 0.8269, 0, 0.0819]], "relaxed_in": "r²SCAN+rVV10", "starting_structure": "a calculated one, made by putting other elements into a structure from the Materials Project or the Crystallography Open Database and relaxing it with the learned potential PET-OMat"}, "ground_state": {"method": "r²SCAN+rVV10", "program": "our DFT code", "energy_above_hull_meV_per_atom": 17, "magnetic_order": "none"}, "notes_on_the_results": {"notes": ["Aligned by the mean electrostatic potential, HSE06's valence-band top lies 0.27 eV below r²SCAN+rVV10's, and its conduction-band bottom 0.22 eV above r²SCAN+rVV10's, whose gap is 0.49 eV with the supercell's settings. These values leave out spin–orbit coupling, which narrows the ground state's gap by 0.11 eV. Unless it is said below, a deep level stays put while those edges move, so its depth changes by that edge's shift.", "The level (+1/0) is shallow: no deeper state of its electron was found by a search that began in PBEsol, and a hydrogen-like model with a calculated band mass of 0.12 free-electron masses binds it by roughly 0.014 eV. No negative state was found to be stable in the gap (though the crossing (+1/−1) lies only 0.17 eV inside the conduction band).", "At a charge of +1, it has 4 Te at 3.07 to 3.11 Å, where Ag had 4 Te at 2.76 Å.", "At a charge of −1 it or the atoms near it can rearrange, but the best such structure that was found misses being stable by 0.36 eV where it comes nearest: it has 5 Te at 3.08 to 3.54 Å, where Ag had 4 Te at 2.76 Å, and lies 0.7 Å off the site, and one Te atom has moved 1.2 Å towards the defect's site.", "These energies put the crystal 17 meV per atom above its competing phases of other formulas, which is within the functional's error, so it is taken as level with them, which narrows the chemical potentials' range or fixes them."]}, "run_times": {"this_property": ["Our DFT code, r²SCAN single point, 2 runs (6 atoms): 7 s (48 k-points) and 25 s (192 k-points) on 4 vCPUs (Intel Xeon).", "Our DFT code, r²SCAN single point with band energies, 3 runs (6 atoms, 135 k-points): from 12 s (bands at 4 k-points) to 43 s (bands at 204 k-points) on 4 vCPUs (Intel Xeon 6975P-C), summing to 71 s.", "Our DFT code, HSE06 single point with band energies (6 atoms, 100 k-points, bands at 3 k-points): 87 s on 16 vCPUs (AMD EPYC).", "Our DFT code, HSE06 single point (6 atoms, 100 k-points): 37 s on 16 vCPUs (AMD EPYC 9R45).", "Our DFT code, r²SCAN DFPT permittivity and Born charges with their ground state (6 atoms, 48 k-points): 2.8 min on 4 vCPUs (AMD EPYC 9R45).", "Our DFT code, r²SCAN DFPT Γ-point phonons with their ground state (6 atoms, 48 k-points): 9.1 min on 4 vCPUs (AMD EPYC 9R45).", "pydefect, finite-size charge corrections, 18 runs: 1 to 2 s each on 4 vCPUs (AMD EPYC), summing to 35 s.", "Its runs, timed or not, include those on the perfect crystal, and any on an element, but not those behind its hull of competing phases."]}}